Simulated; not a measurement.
{"material": "amorphous Zn₆₄In₃₆ oxide", "family": "amorphous oxide semiconductors", "design": {"base": "In", "second": "Zn", "second_percent": 64, "third": null, "third_percent": 0, "fourth": null, "fourth_percent": 0}, "nominal_atomic_percent": {"In": 16.51, "O": 54.13, "Zn": 29.36}, "method": "One cell of this glass, which learned potentials quenched from the melt and DFT then relaxed. One cell's values scatter about the glass's. Springs kept the hot anions from pairing. So fast a quench leaves more disorder than a real glass has, and the composition may really crystallise or unmix. VASP then calculated the cells in r²SCAN+rVV10 at one k-point, without spin. A cell counts as relaxed if no force is over 0.15 eV/Å. A learned potential proposes how the ions follow a strain or a field, and directions in which it slides are pinned. That can leave one cell's modulus a fifth too high. The moduli are Voigt's averages, an upper bound. Neighbours are counted within 1.32 times the cation's usual distance to its three nearest anions, and their means are over the cations. The mean bond length averages each kind of bond's median. The formation energy is from the elements' crystals and molecules, whose runs had their own cutoff and k-meshes, with no correction. The electrons' responses are plain r²SCAN's. The spectrum is of independent electrons on a finer mesh, with the empty bands raised by HSE06's shift. Tauc's line is fitted where α is 30,000 to 200,000 per cm, and no gap is given where it ends well below the cells' lowest transitions. The index is at 633 nm, from ε∞ in a finite field, with that spectrum's dispersion.", "check_against_measurements": {"summary": "Against measurements on dense films and bulk glasses of oxides and oxynitrides, this method's mean error, and its root-mean-square error in a change, were: density 1% low and 5% (45 cases); Young's modulus 18% low and 21% (29 cases); index 1% high and 3% (34 cases); dielectric constant κ 3% low and 37% (76 cases); Tauc gap 13% low and 23% (31 cases, and 1 with no value). Over amorphous materials of all sorts, they were 1% high and 2% for 50 bond lengths, and 1% high and 13% for 53 coordination numbers. No formation energy or thermal conductivity was compared.", "properties": {"density": {"bar": "met", "least_change_taken_as_resolved": "12%"}, "Young's modulus": {"bar": "missed, with an error in a change of 21% (23% among films), against a bar of 11% and 64% for predicting no change", "least_change_taken_as_resolved": "26%"}, "refractive index": {"bar": "missed, with an error in a change of 4.1% among films, against a bar of 3.5% and 19% for predicting no change", "least_change_taken_as_resolved": "7%"}, "dielectric constant κ": {"bar": "missed, with an error in a change of 37% (45% among films), against a bar of 15% and 90% for predicting no change", "least_change_taken_as_resolved": "57%"}, "mean bond length": {"bar": "missed, with an error in a change of 2.7% among films, against a bar of 2% and 22% for predicting no change", "least_change_taken_as_resolved": "4%"}, "mean coordination number": {"bar": "missed, with an error in a change of 13% (15% among films), against a bar of 10% and 69% for predicting no change", "least_change_taken_as_resolved": "17%"}}}, "atoms_in_the_cell": {"In": 16, "O": 52, "Zn": 28}, "density_g_per_cm3": 6.016, "youngs_modulus_gpa": 88.556, "mean_coordination": 4.568, "mean_bond_length_angstrom": 2.057, "formation_energy_ev_per_atom": -1.623, "bulk_modulus_gpa": 99.925, "shear_modulus_gpa": 32.743, "failures": [], "structure_from_the_learned_potential": {"cubic_cell_side_angstrom": 10.778, "positions_angstrom": {"In": [[3.115, 7.506, 5.446], [0.142, 5.719, 5.827], [0.489, 7.945, 8.318], [10.071, 3.323, 3.612], [8.341, 8.327, 6.486], [1.363, 0.812, 9.141], [5.063, 2.494, 6.358], [10.724, 8.703, 4.176], [7.329, 4.866, 0.737], [8.635, 0.177, 8.234], [10.3, 6.017, 0.822], [7.866, 0.432, 4.967], [0.343, 4.014, 8.561], [3.274, 8.846, 9.602], [8.477, 6.163, 3.702], [9.643, 1.944, 0.492]], "O": [[5.5, 3.69, 10.217], [1.198, 7.553, 6.247], [1.575, 4.497, 6.794], [5.658, 0.854, 5.203], [10.116, 0.702, 9.686], [9.262, 8.881, 8.328], [9.07, 4.835, 2.193], [0.627, 1.904, 4.669], [9.199, 4.553, 5.179], [8.588, 3.721, 8.43], [1.873, 8.086, 3.633], [7.813, 2.884, 0.554], [5.333, 1.58, 2.037], [4.925, 10.26, 10.697], [1.591, 5.917, 1.097], [6.407, 3.967, 6.442], [4.653, 7.141, 10.127], [7.644, 9.488, 3.804], [0.81, 2.034, 7.556], [3.078, 3.563, 1.983], [8.75, 1.53, 6.615], [10.605, 7.893, 10.498], [9.616, 7.548, 2.465], [9.872, 10.012, 5.591], [8.432, 6.148, 10.373], [3.492, 5.88, 4.09], [8.294, 2.125, 3.812], [2.472, 9.374, 0.7], [6.575, 6.675, 4.389], [4.209, 1.684, 8.041], [6.99, 0.906, 9.26], [3.501, 2.677, 4.984], [2.276, 7.069, 8.942], [2.941, 0.28, 2.855], [4.35, 6.411, 6.883], [0.877, 4.865, 3.948], [2.573, 1.726, 10.545], [5.914, 4.814, 2.14], [7.414, 8.841, 0.51], [7.148, 6.822, 7.485], [7.212, 10.006, 6.737], [0.259, 2.296, 1.983], [2.552, 4.383, 9.369], [10.742, 10.053, 2.512], [4.839, 8.045, 2.342], [9.497, 7.25, 5.2], [4.758, 9.247, 8.064], [10.296, 5.96, 7.945], [8.328, 0.45, 1.369], [10.734, 3.849, 10.585], [1.699, 9.724, 8.482], [4.434, 8.99, 4.935]], "Zn": [[5.272, 9.969, 6.318], [6.04, 5.787, 6.043], [6.816, 0.002, 0.293], [1.844, 2.737, 5.998], [5.424, 7.368, 8.306], [2.927, 6.014, 10.497], [8.699, 8.153, 10.106], [1.864, 6.273, 2.917], [2.901, 5.548, 7.805], [1.08, 0.84, 3.022], [5.991, 8.616, 3.839], [10.586, 0.947, 6.121], [5.192, 0.226, 8.851], [8.403, 5.643, 8.438], [4.842, 3.367, 1.326], [0.619, 9.068, 0.994], [3.61, 0.534, 0.984], [5.6, 8.254, 0.604], [4.366, 1.247, 3.73], [3.846, 2.968, 9.477], [7.102, 2.873, 9.425], [8.282, 3.424, 6.483], [1.607, 3.388, 0.823], [2.786, 4.05, 3.789], [7.223, 1.885, 2.268], [8.675, 9.421, 2.116], [5.055, 6.186, 3.052], [3.193, 9.109, 2.61]]}}, "structure_relaxed_by_dft": {"cubic_cell_side_angstrom": 10.749, "positions_angstrom": {"In": [[3.101, 7.491, 5.432], [0.139, 5.714, 5.811], [0.484, 7.929, 8.298], [10.053, 3.32, 3.594], [8.307, 8.302, 6.456], [1.364, 0.803, 9.132], [5.058, 2.492, 6.333], [10.688, 8.684, 4.166], [7.3, 4.851, 0.731], [8.606, 0.17, 8.217], [10.265, 5.996, 0.796], [7.855, 0.43, 4.957], [0.3, 3.993, 8.531], [3.263, 8.808, 9.576], [8.444, 6.141, 3.681], [9.626, 1.934, 0.504]], "O": [[5.503, 3.708, 10.186], [1.188, 7.553, 6.228], [1.552, 4.482, 6.78], [5.661, 0.859, 5.181], [10.087, 0.698, 9.661], [9.235, 8.853, 8.292], [9.049, 4.815, 2.177], [0.625, 1.906, 4.66], [9.176, 4.547, 5.159], [8.612, 3.707, 8.404], [1.863, 8.071, 3.626], [7.797, 2.876, 0.549], [5.326, 1.552, 2.014], [4.907, 10.223, 10.672], [1.582, 5.91, 1.085], [6.396, 3.961, 6.456], [4.645, 7.097, 10.108], [7.632, 9.453, 3.806], [0.806, 2.021, 7.546], [3.082, 3.59, 1.963], [8.718, 1.523, 6.607], [10.57, 7.868, 10.46], [9.585, 7.524, 2.441], [9.842, 9.988, 5.581], [8.389, 6.136, 10.336], [3.473, 5.863, 4.088], [8.277, 2.134, 3.815], [2.455, 9.356, 0.684], [6.556, 6.668, 4.379], [4.196, 1.68, 8.011], [6.969, 0.904, 9.246], [3.498, 2.668, 4.969], [2.265, 7.041, 8.917], [2.937, 0.269, 2.853], [4.331, 6.392, 6.859], [0.874, 4.856, 3.933], [2.57, 1.725, 10.527], [5.929, 4.769, 2.18], [7.397, 8.824, 0.509], [7.123, 6.806, 7.458], [7.182, 9.978, 6.728], [0.282, 2.301, 1.974], [2.536, 4.354, 9.353], [10.71, 10.03, 2.511], [4.827, 8.012, 2.332], [9.466, 7.23, 5.174], [4.737, 9.214, 8.047], [10.262, 5.958, 7.923], [8.314, 0.451, 1.383], [10.689, 3.859, 10.559], [1.702, 9.699, 8.448], [4.406, 8.982, 4.918]], "Zn": [[5.245, 9.952, 6.307], [6.017, 5.77, 6.024], [6.789, 0.015, 0.314], [1.848, 2.722, 5.996], [5.413, 7.335, 8.288], [2.929, 5.983, 10.471], [8.661, 8.131, 10.06], [1.855, 6.267, 2.9], [2.89, 5.519, 7.784], [1.082, 0.836, 3.018], [5.97, 8.6, 3.832], [10.566, 0.944, 6.12], [5.177, 0.223, 8.833], [8.369, 5.631, 8.404], [4.841, 3.348, 1.322], [0.607, 9.031, 1.0], [3.601, 0.534, 0.986], [5.591, 8.234, 0.595], [4.362, 1.225, 3.72], [3.849, 2.957, 9.455], [7.106, 2.865, 9.389], [8.273, 3.415, 6.454], [1.609, 3.409, 0.802], [2.767, 4.032, 3.781], [7.207, 1.896, 2.27], [8.653, 9.386, 2.107], [5.036, 6.156, 3.045], [3.183, 9.075, 2.589]]}}, "run_times": ["melt and quench on the learned potential PET-MAD-S 1.6, 6 runs (96 to 98 atoms): 2,405 to 6,053 s each on 16 vCPUs (AMD EPYC, Intel Xeon).", "r²SCAN+rVV10 relaxation in VASP, 6 runs (96 to 98 atoms): 887 to 26,553 s each on 16 vCPUs (AMD EPYC, Intel Xeon).", "r²SCAN response to a field in VASP, 4 runs (96 to 98 atoms): 1,946 to 3,863 s each on 16 vCPUs (AMD EPYC, Intel Xeon).", "r²SCAN+rVV10 force constants in VASP, 4 runs (96 to 98 atoms): 1,268 to 2,323 s each on 16 vCPUs (AMD EPYC).", "r²SCAN+rVV10 elastic constants in VASP, 5 runs (96 to 98 atoms): 2,190 to 2,639 s each on 16 vCPUs (AMD EPYC, Intel Xeon).", "HSE06 levels in VASP, 4 runs (96 to 98 atoms): 260 to 526 s each on 16 vCPUs (AMD EPYC, Intel Xeon).", "r²SCAN optical spectrum in VASP, 4 runs (96 to 98 atoms): 1,414 to 3,112 s each on 16 vCPUs (AMD EPYC, Intel Xeon).", "r²SCAN+rVV10 elastic constants in VASP, with no result: 4,042 s on 16 vCPUs (Intel Xeon)."]}